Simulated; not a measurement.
{"formula": "Gd2Ti2O7", "space_group": "Fd-3m", "property": "a calculation that gave no result", "of": {"calculation": "magnetocrystalline anisotropy", "settings": {"functional": "r2SCAN", "self-consistent": true}}, "method": {"name": "magnetocrystalline anisotropy, for the crystal as relaxed in r²SCAN", "program": "dft"}, "notes": ["The remaining notes are on the crystal's structure and ground state.", "In a wide-gap oxide of Ti, V, Nb, Ta, Mo or W, the gap in r²SCAN is typically 0 to 15% below the measured edge of absorption, by our tests.", "r²SCAN can choose the wrong magnetic order, or give one to a crystal that really has none."], "caution": "The crystal's structure or ground state is in some doubt; see the notes after the results.", "structure": {"origin_choice": 2, "cell": {"a": 10.178}, "sites": [["Gd", "16c", 0, 0, 0], ["Ti", "16d", 0.5, 0.5, 0.5], ["O", "8a", 0.125, 0.125, 0.125], ["O", "48f", 0.4225, 0.125, 0.125]], "relaxed_in": "r²SCAN", "starting_structure": "a calculated one from the Materials Project"}, "ground_state": {"method": "r²SCAN", "program": "dft", "energy_above_hull_meV_per_atom": 0, "magnetic_order": "antiferromagnetic"}, "notes_on_the_results": {"notes": ["The anisotropy is not settled, since the spins' response to spin–orbit coupling comes out unstable. An unstable response may be the method's fault, or the calculated collinear order may be no minimum.", "The remaining notes are on the crystal's structure and ground state.", "Learned potentials relaxed some other structures of this formula and put them higher, and DFT didn't calculate them, so one may still be lower."]}, "run_times": {"this_calculation": ["r²SCAN single point with force-theorem magnetic anisotropy, stopped by an error, 3 runs (22 atoms, 4×4×4 k-mesh, spin-polarised): 31 to 96 s each on 16 vCPUs, summing to 2.8 min."]}}